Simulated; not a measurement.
{"material": "amorphous SiO₂/largely crystalline HfO₂ with an oxide layer of Bi", "family": "dipole layers between amorphous silica and largely crystalline hafnia", "design": {"dopant": "Bi", "codopant": null, "share": 50}, "added_cations_1e14_per_cm2": {"Bi": 7.26}, "method": "Learned potentials made this structure. NEP89 quenched the two films, and PET-MAD relaxed them, and then, with every mass set to 25 u, melted the middle of the stack at 5000 K, held it at 3200 K for 4.5 ps, cooled it to 1400 K in 9 ps and then to 100 K, and relaxed it. r²SCAN at 500 eV (PAW, Γ point, dipole correction) then relaxed it for up to 12 steps, towards 0.12 eV/Å. Atoms tagged 0 stayed where the potentials put them, and those tagged 2 moved as one body. The undoped stacks' and crystalline oxides' values were calculated beforehand in the DFT code, with the same PAW files. A threshold shift is the vacuum step of a blank, which is the same stack with a layer of HfO₂, less this stack's.", "check_against_measurements": "This method missed its check: for six elements, differences between mean shifts were 0.32 V off, where 0.25 was allowed and predicting no change gives 0.44. That supports a large change's direction, and not its size. The other quantities are unchecked. No measured shift was compared for Bi.", "limits": "There is no silicon channel, gate metal or fixed charge, and the layer was put at the interface by hand. The potentials have no explicit long-range electrostatics. PET-MAD's energies favour large dipoles more than r²SCAN's do, so it probably exaggerates differences between layers. The slab's free faces can set its gap. The melt's height is fixed by an assumed volume for each oxide, which the added thickness mostly repeats.", "note": "This is one small glass. Its step scatters from glass to glass by 0.6 to 1.2 V, depending on the layer, so only the mean of many is a prediction. A state's shares are as the DFT code divides it among the atoms, and another division would give other shares.", "zero_of_the_shifts": "The blank only adds HfO₂ to HfO₂, which should shift nothing, yet its vacuum step lies 0.26 ± 0.05 V from that of the stack with no layer, for an unknown cause. So the zero of these shifts is unsure by about that much, and those from the blank were mostly more negative than the measured ones.", "threshold_shift_of_all_cells_V": {"mean": -0.673, "standard_error": 0.064, "cells": 128, "mean_from_the_stack_with_no_layer": -0.408}, "r2SCAN": {"vacuum_step_hafnia_less_silica_eV": -0.817, "slab_gap_eV": 3.339, "highest_filled_state_shares": {"Si": 0.0, "O": 0.79, "Hf": 0.03, "Bi": 0.17}, "lowest_empty_state_shares": {"Si": 0.03, "O": 0.46, "Hf": 0.03, "Bi": 0.49}, "threshold_shift_V": -0.709, "largest_force_left_eV_per_angstrom": 0.116, "dopants": {"Bi": {"effective_coordination_number": 4.12, "oxygen_bond_angstrom": 2.229, "share_of_its_oxygens_on_Si": 0.52, "share_of_its_oxygens_on_Hf": 0.56}}, "Si_O_Si_bridges": 41, "oxygens_on_one_Si": 14, "O_O_bonds": 0}, "structure_from_the_learned_potentials": {"cell_angstrom": [10.5, 10.5, 30.0], "elements": "Si Si O O Si O Si O Si Si O O O O O O Si O O Si O O Si O O O O O Si O O O O Si O O Si Si O O Si O Si Si O O Si Si O O O O O O Si O O O O O O O Si O O Si O Si Si O O Si O O O Hf Hf O Hf Hf O Hf Hf O O O O O O Hf O O O O O O O O O Hf Hf O O O Hf Hf O O O Hf O O O O Hf O Hf O O Hf Hf O Hf Hf Hf Hf O O O O O Hf O Hf O O O O O Hf O O O Hf O O Bi Bi Bi O O O Bi Bi O Bi Bi Bi O O O O O O", "tags": "10101111000111100010000110110000000110011110001110101001110001100001000111221222111212212211122122212112111212222121112212112121112222112121112211111111111111111111", "positions_angstrom": [[2.157, 3.988, 16.185], [3.743, 7.962, 6.313], [9.331, 0.431, 12.624], [6.683, 7.696, 8.208], [7.007, 8.729, 14.109], [1.312, 7.95, 9.594], [4.383, 7.228, 13.597], [2.728, 5.649, 9.416], [7.82, 4.75, 7.366], [2.595, 2.684, 7.642], [5.491, 1.182, 6.479], [4.398, 3.163, 12.889], [4.559, 7.845, 12.08], [9.235, 5.089, 15.351], [4.751, 5.658, 13.749], [7.615, 5.301, 8.884], [2.109, 6.927, 8.622], [10.08, 1.79, 8.479], [6.394, 6.928, 10.598], [6.416, 6.373, 9.092], [4.412, 10.348, 8.441], [3.906, 3.559, 7.962], [4.159, 0.345, 6.905], [0.533, 0.551, 19.094], [5.805, 9.618, 10.415], [9.396, 4.462, 7.203], [2.848, 7.454, 14.008], [4.665, 1.437, 10.877], [6.806, 7.455, 6.596], [1.114, 6.364, 7.49], [6.284, 1.548, 8.976], [2.072, 2.208, 9.079], [2.573, 7.153, 5.461], [4.028, 4.717, 9.083], [5.128, 5.672, 8.43], [0.098, 3.501, 10.395], [10.136, 8.005, 9.697], [6.64, 1.864, 7.41], [7.368, 5.939, 6.341], [1.149, 4.149, 14.899], [10.256, 4.604, 14.207], [7.029, 8.657, 12.487], [10.404, 10.24, 11.674], [9.496, 8.738, 6.668], [3.752, 9.564, 6.013], [1.523, 3.654, 6.969], [5.169, 2.923, 11.444], [0.578, 2.102, 9.738], [4.56, 4.089, 10.459], [0.493, 5.216, 5.273], [6.763, 3.046, 11.601], [6.892, 3.44, 7.133], [1.88, 2.619, 17.031], [9.544, 8.254, 8.229], [1.056, 6.641, 5.898], [9.818, 6.626, 10.431], [9.683, 9.276, 10.564], [6.207, 3.641, 14.689], [3.296, 7.754, 7.877], [2.926, 1.389, 6.752], [8.011, 1.134, 7.013], [0.896, 9.259, 12.53], [4.73, 4.077, 14.197], [10.473, 7.84, 5.716], [5.292, 7.533, 5.98], [9.605, 1.288, 6.985], [10.063, 10.273, 6.603], [5.268, 0.484, 9.698], [0.107, 3.94, 6.265], [7.954, 8.522, 6.126], [10.096, 2.412, 5.876], [5.951, 8.314, 11.344], [2.99, 0.448, 18.867], [8.616, 9.375, 20.799], [1.896, 4.072, 22.91], [8.616, 0.571, 24.292], [7.038, 2.417, 19.418], [4.614, 7.577, 22.716], [3.369, 0.573, 24.301], [6.03, 2.322, 23.191], [6.531, 2.082, 17.301], [1.739, 9.329, 19.435], [1.755, 2.282, 19.209], [9.866, 4.075, 22.706], [0.49, 2.32, 20.992], [9.865, 0.574, 22.709], [4.665, 2.326, 24.668], [3.163, 9.313, 20.873], [4.615, 0.577, 22.714], [0.782, 5.823, 23.191], [5.625, 7.376, 19.062], [3.0, 7.734, 18.902], [8.261, 0.838, 18.875], [9.864, 7.574, 22.706], [1.895, 7.575, 22.911], [5.751, 2.357, 21.083], [9.913, 2.326, 24.666], [7.473, 9.324, 24.715], [7.472, 5.819, 24.72], [7.59, 0.379, 16.512], [6.03, 9.323, 23.193], [8.756, 9.416, 17.038], [8.494, 2.393, 20.857], [2.222, 2.323, 24.727], [9.668, 7.55, 20.599], [9.613, 0.666, 20.552], [3.666, 3.13, 18.708], [2.223, 9.324, 24.726], [0.554, 9.275, 21.056], [3.367, 7.573, 24.303], [7.144, 0.573, 22.9], [4.615, 4.08, 22.716], [1.895, 0.573, 22.913], [8.475, 1.963, 15.562], [0.782, 2.323, 23.195], [8.361, 4.126, 18.958], [7.088, 5.803, 19.459], [5.726, 5.865, 21.075], [9.914, 9.319, 24.666], [8.618, 7.57, 24.292], [9.732, 4.1, 20.573], [7.471, 2.321, 24.714], [4.255, 0.568, 20.68], [4.315, 7.534, 20.59], [0.781, 9.322, 23.194], [1.729, 5.978, 19.025], [7.145, 4.073, 22.901], [5.655, 9.285, 21.037], [8.35, 7.402, 19.03], [3.25, 5.645, 20.337], [7.141, 7.571, 22.908], [3.367, 4.073, 24.302], [9.914, 5.82, 24.663], [8.618, 4.07, 24.29], [0.549, 5.913, 20.958], [0.767, 4.104, 19.163], [4.664, 5.824, 24.678], [8.12, 7.789, 14.723], [2.222, 5.824, 24.722], [4.401, 3.944, 20.53], [5.882, 4.16, 19.149], [8.504, 5.788, 20.922], [4.666, 9.326, 24.672], [6.028, 5.821, 23.199], [5.483, 8.078, 14.499], [2.12, 5.321, 17.146], [9.145, 4.726, 11.259], [7.956, 1.839, 13.335], [4.317, 1.573, 17.368], [3.108, 2.269, 20.876], [3.665, 3.848, 15.437], [5.517, 0.848, 19.152], [7.074, 9.357, 19.27], [7.612, 3.886, 16.29], [0.01, 5.769, 13.049], [1.516, 7.283, 12.318], [8.955, 7.339, 16.612], [5.13, 7.616, 16.933], [5.902, 9.579, 16.982], [7.086, 10.268, 14.621], [0.494, 7.647, 18.964], [0.677, 0.891, 10.805], [6.964, 6.435, 17.051], [9.496, 3.493, 13.237]]}, "structure_after_r2SCAN": {"cell_angstrom": [10.5, 10.5, 30.0], "elements": "Si Si O O Si O Si O Si Si O O O O O O Si O O Si O O Si O O O O O Si O O O O Si O O Si Si O O Si O Si Si O O Si Si O O O O O O Si O O O O O O O Si O O Si O Si Si O O Si O O O Hf Hf O Hf Hf O Hf Hf O O O O O O Hf O O O O O O O O O Hf Hf O O O Hf Hf O O O Hf O O O O Hf O Hf O O Hf Hf O Hf Hf Hf Hf O O O O O Hf O Hf O O O O O Hf O O O Hf O O Bi Bi Bi O O O Bi Bi O Bi Bi Bi O O O O O O", "tags": "10101111000111100010000110110000000110011110001110101001110001100001000111221222111212212211122122212112111212222121112212112121112222112121112211111111111111111111", "positions_angstrom": [[2.05, 3.934, 16.189], [3.743, 7.962, 6.313], [9.343, 0.381, 12.677], [6.683, 7.696, 8.208], [6.898, 8.683, 14.108], [1.308, 7.954, 9.587], [4.289, 7.198, 13.571], [2.726, 5.65, 9.411], [7.82, 4.75, 7.366], [2.595, 2.684, 7.642], [5.491, 1.182, 6.479], [4.303, 3.154, 12.876], [4.49, 7.792, 12.046], [9.096, 5.01, 15.266], [4.643, 5.632, 13.753], [7.615, 5.301, 8.884], [2.109, 6.927, 8.622], [10.08, 1.79, 8.479], [6.378, 6.926, 10.594], [6.416, 6.373, 9.092], [4.412, 10.348, 8.441], [3.906, 3.559, 7.962], [4.159, 0.345, 6.905], [0.389, 0.497, 19.092], [5.756, 9.615, 10.424], [9.396, 4.462, 7.203], [2.752, 7.433, 13.966], [4.62, 1.445, 10.856], [6.806, 7.455, 6.596], [1.114, 6.364, 7.49], [6.284, 1.548, 8.976], [2.072, 2.208, 9.079], [2.573, 7.153, 5.461], [4.028, 4.717, 9.083], [5.128, 5.672, 8.43], [0.109, 3.51, 10.381], [10.132, 8.019, 9.7], [6.64, 1.864, 7.41], [7.368, 5.939, 6.341], [1.038, 4.074, 14.907], [10.162, 4.499, 14.177], [6.948, 8.648, 12.49], [10.388, 10.222, 11.675], [9.496, 8.738, 6.668], [3.752, 9.564, 6.013], [1.523, 3.654, 6.969], [5.116, 2.919, 11.457], [0.58, 2.098, 9.744], [4.541, 4.094, 10.463], [0.493, 5.216, 5.273], [6.705, 3.022, 11.638], [6.892, 3.44, 7.133], [1.756, 2.568, 17.029], [9.544, 8.254, 8.229], [1.056, 6.641, 5.898], [9.823, 6.652, 10.464], [9.654, 9.306, 10.532], [6.094, 3.621, 14.697], [3.296, 7.754, 7.877], [2.926, 1.389, 6.752], [8.011, 1.134, 7.013], [0.87, 9.184, 12.481], [4.621, 4.052, 14.199], [10.473, 7.84, 5.716], [5.292, 7.533, 5.98], [9.605, 1.288, 6.985], [10.063, 10.273, 6.603], [5.251, 0.491, 9.701], [0.107, 3.94, 6.265], [7.954, 8.522, 6.126], [10.096, 2.412, 5.876], [5.886, 8.298, 11.339], [2.856, 0.386, 18.856], [8.443, 9.314, 20.817], [1.735, 4.016, 22.908], [8.455, 0.515, 24.29], [6.895, 2.359, 19.417], [4.453, 7.521, 22.715], [3.208, 0.517, 24.3], [5.869, 2.267, 23.19], [6.408, 2.026, 17.286], [1.597, 9.272, 19.427], [1.603, 2.227, 19.192], [9.706, 4.019, 22.704], [0.336, 2.264, 20.983], [9.704, 0.518, 22.708], [4.504, 2.271, 24.666], [3.002, 9.255, 20.874], [4.454, 0.521, 22.712], [0.622, 5.767, 23.19], [5.472, 7.298, 19.057], [2.871, 7.68, 18.891], [8.116, 0.76, 18.863], [9.703, 7.518, 22.705], [1.734, 7.519, 22.91], [5.602, 2.297, 21.078], [9.752, 2.27, 24.664], [7.312, 9.268, 24.714], [7.311, 5.763, 24.719], [7.476, 0.323, 16.511], [5.869, 9.267, 23.192], [8.649, 9.362, 16.994], [8.339, 2.325, 20.862], [2.061, 2.268, 24.725], [9.525, 7.495, 20.599], [9.47, 0.601, 20.556], [3.532, 3.074, 18.701], [2.062, 9.268, 24.724], [0.393, 9.225, 21.042], [3.206, 7.518, 24.302], [6.984, 0.517, 22.898], [4.454, 4.025, 22.714], [1.734, 0.518, 22.912], [8.372, 1.911, 15.535], [0.621, 2.267, 23.194], [8.226, 4.065, 18.962], [6.946, 5.735, 19.465], [5.579, 5.812, 21.074], [9.753, 9.264, 24.664], [8.458, 7.514, 24.291], [9.583, 4.039, 20.573], [7.31, 2.265, 24.713], [4.101, 0.509, 20.679], [4.163, 7.472, 20.589], [0.62, 9.267, 23.193], [1.59, 5.917, 19.025], [6.984, 4.017, 22.9], [5.498, 9.227, 21.03], [8.211, 7.341, 19.018], [3.105, 5.582, 20.328], [6.98, 7.515, 22.906], [3.206, 4.017, 24.301], [9.753, 5.765, 24.661], [8.457, 4.015, 24.289], [0.399, 5.856, 20.95], [0.619, 4.049, 19.164], [4.504, 5.768, 24.676], [8.001, 7.721, 14.711], [2.061, 5.768, 24.721], [4.257, 3.881, 20.532], [5.738, 4.099, 19.15], [8.35, 5.731, 20.933], [4.506, 9.27, 24.67], [5.867, 5.765, 23.197], [5.371, 8.056, 14.48], [2.01, 5.266, 17.149], [9.145, 4.71, 11.261], [7.908, 1.764, 13.314], [4.186, 1.524, 17.376], [2.949, 2.21, 20.864], [3.551, 3.818, 15.432], [5.37, 0.793, 19.148], [6.92, 9.291, 19.288], [7.504, 3.829, 16.272], [-0.036, 5.638, 12.994], [1.456, 7.207, 12.264], [8.82, 7.292, 16.616], [5.017, 7.556, 16.928], [5.789, 9.529, 16.973], [6.984, 10.222, 14.622], [0.354, 7.587, 18.963], [0.653, 0.894, 10.82], [6.831, 6.362, 17.035], [9.448, 3.376, 13.195]]}, "run_times": ["melt and quench of 2 cells with the learned potential PET-MAD, 64 runs (164 atoms): 2,056 to 6,137 s each on 4 vCPUs (AMD EPYC, Intel Xeon).", "r²SCAN relaxation, 128 runs (164 atoms): 102 to 1,683 s each on 16 vCPUs (AMD EPYC, Intel Xeon).", "HSE06 single point, 4 runs (164 atoms): 392 to 1,036 s each on 16 vCPUs (AMD EPYC, Intel Xeon)."]}